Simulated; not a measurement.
{"formula": "Ag2WO4", "space_group": "Pnnm", "property": "the electronic and static permittivities, Born charges and optical vibrations at Γ", "method": {"name": "the dielectric response, starting from the crystal as relaxed in r²SCAN+rVV10", "program": "our DFT code", "run_in": "r²SCAN+rVV10", "as_run": ["Our DFT code calculated the response to a field by perturbation theory in r²SCAN, and the vibrations at Γ from displacements in r²SCAN+rVV10, for the relaxed crystal."], "by_quantity": ["birefringence: r²SCAN, of the electrons alone, at long wavelengths; in size", "electronic permittivity: r²SCAN", "refractive index: r²SCAN, of the electrons alone, at long wavelengths"], "in_general": "Perturbation theory gives the electronic permittivity and, except in most magnets, the Born charges. Where it can't take the ground state's functional, another stands in. Harmonic vibrations give the ions' part. Against measurements, r²SCAN's electronic permittivity was typically 5% off (HSE06's 2%), at worst 31% high or 66% low, and the top frequency 3%. Across 120 crystals, r²SCAN's static permittivity was typically 4% off below 20, and 21% above. Our DFT code gives the electrons' response and force constants. A repeat uses VASP. Our own scripts take slopes where runs give only forces or Berry phases, impose symmetry and sum rules, find the modes, and apply Gonze and Lee's formulas."}, "notes": ["Our DFT code calculated the response to a field by perturbation theory in r²SCAN, and the vibrations at Γ from displacements in r²SCAN+rVV10, for the relaxed crystal."], "caution": "Some of these results are doubtful; see the notes after them.", "values": {"electronic_permittivity": "5.5 (in r²SCAN)", "static_permittivity": null, "refractive_index": "2.346 (in r²SCAN)", "birefringence": "0.198 (in r²SCAN)", "lowest_optical_vibration_at_Γ_in_cm⁻¹": -23, "highest_vibration_at_Γ_without_the_longitudinal_shift_in_cm⁻¹": 890, "highest_vibration_at_Γ_with_the_longitudinal_shift_in_cm⁻¹": 895}, "structure": {"cell": {"a": 6.203, "b": 10.077, "c": 11.747}, "sites": [["Ag", "2a", 0, 0, 0], ["Ag", "2c", 0, 0.5, 0], ["Ag", "4e", 0, 0, 0.2758], ["Ag", "8h", 0.013, 0.2447, 0.1447], ["W", "4f", 0, 0.5, 0.3527], ["W", "4g", 0.4842, 0.7242, 0], ["O", "4g", 0.3022, 0.3943, 0], ["O", "4g", 0.3386, 0.9169, 0], ["O", "8h", 0.1624, 0.6558, 0.3867], ["O", "8h", 0.1851, 0.423, 0.2575], ["O", "8h", 0.1856, 0.1752, 0.3832]], "relaxed_in": "r²SCAN+rVV10", "starting_structure": "a calculated one from the Materials Project"}, "notes_on_the_results": {"notes": ["Electronic permittivity ε∞, with the ions held: 6.06 along a, 5.32 along b and 5.13 along c, with a mean of 5.50. Well below the gap and above the vibrations, the mean gives a refractive index of 2.346, and the birefringence is 0.198.", "Born charges in e, as means over directions, with their range over an element's sites: Ag +1.31 to +1.44, W +5.78 to +5.86, O −2.43 to −1.96.", "The static permittivity is too unsure to count as a result. A vibration at Γ is imaginary, at 23i cm⁻¹, so in r²SCAN+rVV10 the crystal would distort, unless zero-point motion or heat holds it. The ions' response holds only at a minimum. Moving the atoms along the vibration at 23i cm⁻¹ would lower the space group to P2_1/c. As calculated, the static permittivity would be 12.4 along a, 31.3 along b and 20.2 along c, with a mean of 21.3.", "Optical vibrations at Γ, without the longitudinal shift, run from 23i to 890 cm⁻¹, and number 165. The lowest one's kinetic energy is 51% Ag, 29% O and 20% W, and the highest one's 97% O. With the field that a long polar wave brings, the highest frequency in any direction is 895 cm⁻¹.", "By site, the lowest vibration's kinetic energy is 35% Ag3, 18% O4, 16% Ag4 and 11% W1."], "on_the_method": {"caveats": ["The static permittivity is too unsure to count as a result. A vibration at Γ is imaginary, at 23i cm⁻¹, so in r²SCAN+rVV10 the crystal would distort, unless zero-point motion or heat holds it."]}}, "run_times": {"this_calculation": ["Our DFT code, r²SCAN+rVV10 finite-difference Γ-point phonons with their ground state (56 atoms, 24 k-points): 28 min on 16 vCPUs (AMD EPYC).", "Our DFT code, r²SCAN DFPT permittivity and Born charges with their ground state (56 atoms, 24 k-points, further k-points of its own for the field's response): 5.2 min on 16 vCPUs (AMD EPYC).", "Together these used 8.8 vCPU-hours."]}}